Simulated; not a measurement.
{"formula": "NdOF", "space_group": "Pnma", "property": "relaxed structure and formation energy", "method": {"name": "r²SCAN", "program": "our DFT code", "known_error": "On compounds of trivalent lanthanides with 4f in the core in our tests, it missed measured volumes by 1.5% and five formation enthalpies by 0.1 eV per atom on average. Its competing phases and elements may have used one too. Put on one zero, their energies agreed within 0.13 meV per atom in nine of ten, but about one magnetic run in fifty ended in another state."}, "notes": ["A learned potential took the relaxation's first steps, and DFT finished it. No distortion of lower symmetry was looked for, except any that an order of spins or orbitals brings, so the crystal may be unstable against one.", "The hull is built from a list of measured and predicted phases of these elements, in the same method. Most of those were relaxed by a learned potential and then loosely by DFT, which in a few left the potential's cell as it was.", "The formation energy is relative to double hcp Nd, O₂ molecules and F₂ molecules.", "Nd is calculated as trivalent, with its 4f electrons held in the core, so their moment and levels are left out. Its PAW file is pslibrary's, regenerated with an added f projector that was set by agreement with VASP.", "Holding 4f in the core leaves false steps in formation energy from one lanthanide to the next. In our tests against measurement, and relative to La₂O₃, the sesquioxides in plain r²SCAN are bound too weakly by 0.4 eV for each Pr, 0.25 for Nd and 0.1 for Sm, and too strongly by up to 0.1 for Tb to Er and 0.2 for Tm. Gd's and Lu's, with 4f in the valence, are 0.15 and 0.2 too weak on that scale. The steps are smaller in alloys. The energy above the hull mostly cancels these steps. A frozen 4f shell overstates the lanthanides' contraction. In our r²SCAN tests against measured cells, insulators' volumes were typically 2% too large with Pr or Nd and 1 to 2% too small with Dy to Tm, against 0.5% too large with Y, La or Lu.", "The gap in r²SCAN is usually too narrow, but the 4f levels that are left out, above all Pr's and Tb's, can really lie inside a wide gap, and make the real one narrower still."], "values": {"formation_energy_eV_per_atom": -4.058, "energy_above_hull_meV_per_atom": 31, "band_gap_eV": 5.47, "gap_is_direct": false, "least_direct_gap_eV": 5.59, "density_g_per_cm3": 7.14, "volume_Å3_per_atom": 13.9, "magnetic_order_without_4f_moments": "none", "dimensions_of_bonding": 3, "is_polar": false, "nearest_neighbours_Å": {"Nd–O": 2.34, "Nd–F": 2.44}, "neighbours": {"Nd": "4 O (3 at 2.34 and 1 at 2.36 Å) and 5 F (1 at 2.44, 2 at 2.71 and 2 at 2.82 Å) [1 more F at 3.41 Å]", "O": "4 Nd (3 at 2.34 and 1 at 2.36 Å)", "F": "5 Nd (1 at 2.44, 2 at 2.71 and 2 at 2.82 Å)"}, "shortest_distances_of_other_pairs_Å": {"Nd–Nd": 3.67}, "lowest_mixture_of_other_formulas": [{"formula": "Nd5O4F7", "space_group": "C2", "share_of_atoms": 0.762, "formation_energy_eV_per_atom": -4.165, "structure_is_by_analogy": true}, {"formula": "Nd2O3", "space_group": "Ia-3", "share_of_atoms": 0.238, "formation_energy_eV_per_atom": -3.616, "structure_is_from": "the Materials Project"}], "energy_above_that_mixture_meV_per_atom": -24}, "measured": ["Measured on NdOF (phase not stated): density 6.69 g/cm³.", "Measured on NdOF (R-3m): formation enthalpy -1202 kJ/mol (powder, 298 K, oxide melt drop solution calorimetry).", "Measured on NdOF (R-3m): formation enthalpy -4.152 eV/atom (powder, 298 K, oxide melt drop solution calorimetry).", "Measured on NdOF (R-3m): volume 14.74 Å³/atom (diffraction)."], "structure": {"cell": {"a": 6.26, "b": 3.821, "c": 6.973}, "sites": [["Nd", "4c", 0.2237, 0.25, 0.1005], ["O", "4c", 0.3498, 0.25, 0.4196], ["F", "4c", 0.4783, 0.25, 0.8363]], "relaxed_in": "r²SCAN", "before_relaxation": {"source": "a calculated one from the Open Quantum Materials Database", "space_group": "Pnma", "cell": {"a": 6.236, "b": 3.791, "c": 6.93}, "sites": [["Nd", "4c", 0.2235, 0.25, 0.1012], ["O", "4c", 0.3494, 0.25, 0.4197], ["F", "4c", 0.4777, 0.25, 0.8356]]}}, "notes_on_the_results": {"notes": ["Through its 4 O and 5 F, Nd shares faces with 4 Nd, edges with 8 Nd, and corners with 4 Nd.", "The crystal lies 31 meV per atom above another structure of this formula, a measured one (COD 1531113) in space group R-3m. That structure has a formation energy of −4.089 eV per atom and 15.0 Å³ per atom, and is listed with 6 atoms in its primitive cell. On its own mesh of k-points, that structure's gap is 5.0 eV in r²SCAN.", "No moments survive from a start with parallel spins.", "The band gap is indirect, from a point near k = (0, 0.38, 0) to a point near k = (0, 0.21, 0). At their nearest, the two edges' k-points lie 0.29 Å⁻¹ apart. The least direct gap lies at a point near k = (0, 0.29, 0). Here k is in the reciprocal axes of the conventional cell."]}, "run_times": {"relaxation_and_ground_state": ["Our DFT code, r²SCAN single point, 2 runs (12 atoms): 9 s (54 k-points, spin-polarised) and 13 s (224 k-points) on 4 vCPUs (AMD EPYC).", "Our DFT code, r²SCAN relaxation (12 atoms, 54 k-points, 6 steps): 11 s on 4 vCPUs (AMD EPYC).", "Our DFT code, r²SCAN single point with band energies, 2 runs (12 atoms, 54 k-points): 9 s (bands at 15 k-points) and 13 s (bands at 89 k-points) on 4 vCPUs (AMD EPYC).", "Together these used 3.7 vCPU-minutes."]}}